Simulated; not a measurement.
{"formula": "K7Ag3O8", "space_group": "P1", "property": "relaxed structure and formation energy", "method": {"name": "r²SCAN", "program": "dft", "known_error": "On oxides and halides in our tests, it missed measured formation enthalpies by 0.07 eV per atom and volumes by 1% on average. Its competing phases and elements may have used any of our builds. Put on one zero, their energies agreed within 0.13 meV per atom in nine of ten, but about one magnetic run in fifty ended in another state."}, "notes": ["The hull is built from a list of measured and predicted phases of these elements, in the same method. Most of those were relaxed by a learned potential and then loosely by DFT, which in a few left the potential's cell as it was.", "In our tests the cohesive energies of 22 transition metals missed by 0.4 eV per atom on average, and a compound carries its elements' errors in proportion.", "A label such as K1 counts that element's sites, in the structure's order.", "The formation energy is relative to bcc K, fcc Ag and O₂ molecules.", "Our list of phases has no other structure of this formula, so none was compared.", "In our tests on oxides and fluorides of Cu or Ag that is beyond divalent, the gap in r²SCAN was typically 45 to 65% narrower than HSE06's, which may itself be too wide."], "caution": "Some of these results are doubtful; see the notes after them.", "values": {"formation_energy_eV_per_atom": -1.012, "energy_above_hull_meV_per_atom": 0, "cohesive_energy_eV_per_atom": 3.08, "band_gap_eV": 1.47, "gap_is_direct": false, "least_direct_gap_eV": 1.49, "density_g_per_cm3": 3.56, "volume_Å3_per_atom": 18.79, "magnetic_order": "none", "dimensions_of_bonding": 3, "is_polar": true, "nearest_neighbours_Å": {"Ag–O": 1.97, "K–O": 2.49}, "neighbours": {"K1 and K5": "6 O at 2.64 to 3.09 Å and 1 K at 3.03 Å", "K2 and K6": "5 O at 2.55 to 2.89 Å", "K3": "5 O (4 at 2.49 to 2.67 and 1 at 3.20 Å) [distorted KO₅ square pyramid]", "K4 and K7": "5 O at 2.57 to 2.90 Å", "Ag1 and Ag3": "4 O at 1.97 to 2.09 Å [AgO₄ square, angles 79 to 95°]", "Ag2": "4 O (2 at 1.99 and 2 at 2.00 Å) [AgO₄ square, angles 84 to 97°]", "O1": "2 Ag at 2.00 and 2.09 Å (96° apart) and 4 K (1 at 2.55 and 3 at 2.86 to 3.09 Å)", "O2, O3 and O4": "2 Ag at 1.99 to 2.09 Å (96 to 97° apart) and 4 K at 2.49 to 3.05 Å", "O5, O6 and O8": "1 Ag at 1.97 to 1.98 Å and 5 K at 2.59 to 2.87 Å", "O7": "1 Ag at 1.98 Å and 6 K (5 at 2.61 to 2.85 and 1 at 3.20 Å)"}, "shortest_distances_of_other_pairs_Å": {"Ag–Ag": 3.03, "K–Ag": 3.19}, "lowest_mixture_of_other_formulas": [{"formula": "K3AgO3", "space_group": "P2_1/c", "share_of_atoms": 0.583, "formation_energy_eV_per_atom": -1.066, "structure_is_by_analogy": true}, {"formula": "K3Ag2O4", "space_group": "Cmcm", "share_of_atoms": 0.375, "formation_energy_eV_per_atom": -0.918, "structure_is_by_analogy": true}, {"formula": "KO2", "space_group": "P2_1/c", "share_of_atoms": 0.042, "formation_energy_eV_per_atom": -0.941, "structure_is_from": "the Materials Project"}], "energy_above_that_mixture_meV_per_atom": -6}, "structure": {"cell": {"a": 6.261, "b": 6.854, "c": 8.751, "alpha": 70.8, "beta": 73, "gamma": 88.18}, "sites": [["K", "1a", 0, 0, 0], ["K", "1a", 0.0158, 0.0366, 0.5741], ["K", "1a", 0.2075, 0.3104, 0.1587], ["K", "1a", 0.5269, 0.7653, 0.6764], ["K", "1a", 0.5481, 0.7897, 0.2323], ["K", "1a", 0.64, 0.2423, 0.3322], ["K", "1a", 0.8849, 0.5588, 0.9108], ["Ag", "1a", 0.0243, 0.6548, 0.3789], ["Ag", "1a", 0.2724, 0.4043, 0.6209], ["Ag", "1a", 0.5257, 0.1551, 0.8581], ["O", "1a", 0.1551, 0.6864, 0.5642], ["O", "1a", 0.2352, 0.4137, 0.4005], ["O", "1a", 0.3082, 0.3916, 0.8427], ["O", "1a", 0.3926, 0.1235, 0.6744], ["O", "1a", 0.6216, 0.2058, 0.0392], ["O", "1a", 0.7006, 0.9093, 0.8696], ["O", "1a", 0.8626, 0.911, 0.358], ["O", "1a", 0.9196, 0.5921, 0.2059]], "relaxed_in": "r²SCAN", "before_relaxation": {"source": "a guess, made by putting other elements into another crystal's structure, and relaxing or resizing it with learned potentials", "space_group": "P1", "cell": {"a": 6.217, "b": 6.883, "c": 8.798, "alpha": 71.27, "beta": 73.55, "gamma": 88}, "sites": [["K", "1a", 0, 0, 0], ["K", "1a", 0.0118, 0.0362, 0.5668], ["K", "1a", 0.2445, 0.368, 0.13], ["K", "1a", 0.5259, 0.7699, 0.6664], ["K", "1a", 0.5401, 0.7992, 0.2271], ["K", "1a", 0.6484, 0.2458, 0.3266], ["K", "1a", 0.8836, 0.5596, 0.9044], ["Ag", "1a", 0.0136, 0.6542, 0.3773], ["Ag", "1a", 0.2694, 0.4042, 0.616], ["Ag", "1a", 0.5271, 0.1541, 0.8527], ["O", "1a", 0.145, 0.6821, 0.5643], ["O", "1a", 0.2275, 0.4127, 0.3991], ["O", "1a", 0.3118, 0.3951, 0.8329], ["O", "1a", 0.3952, 0.1272, 0.6658], ["O", "1a", 0.625, 0.2059, 0.033], ["O", "1a", 0.6957, 0.9043, 0.8675], ["O", "1a", 0.8489, 0.9072, 0.3589], ["O", "1a", 0.9134, 0.5974, 0.1998]]}}, "notes_on_the_results": {"notes": ["DFT reaches this structure both by itself and after a learned potential has taken the relaxation's first steps. No distortion of lower symmetry was looked for, except any that an order of spins or orbitals brings, so the crystal may be unstable against one.", "The crystal's relaxation moved far from the starting structure.", "Through their 4 O, Ag1 and Ag3 each share an edge with 1 Ag. Through its 4 O, Ag2 shares edges with 2 Ag. That count leaves out K.", "No moments survive from a start with parallel spins.", "The band gap is indirect, from the zone-boundary point k = (0.5, 0.5, 0.5) to Γ. The least direct gap lies at Γ. Here k is in the reciprocal axes of the conventional cell."]}, "run_times": {"relaxation_and_ground_state": ["The learned potential PET-MAD, first guess at the structure, which DFT may not use (18 atoms): 10 s on 4 vCPUs (AMD EPYC).", "r²SCAN single point, 3 runs (18 atoms): from 13 s to 23 s (both of those: 36 k-points, spin-polarised) on 16 vCPUs, summing to 49 s.", "r²SCAN relaxation, 2 runs (18 atoms, 5 steps): 7 s (24 k-points) and 8 s (36 k-points) on 16 vCPUs (AMD EPYC).", "r²SCAN single point with band energies, 2 runs (18 atoms, 36 k-points): 24 s (bands at 29 k-points) and 38 s (bands at 140 k-points) on 16 vCPUs (Intel Xeon).", "Together these used 34 vCPU-minutes."]}}